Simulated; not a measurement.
{"formula": "Tl2(SeH)I", "space_group": "P2_1/m", "property": "refractive index and optical absorption", "method": {"name": "r²SCAN+rVV10 by independent particles, moved to HSE06's gap, without excitons, local fields, phonons or spin–orbit coupling", "program": "dft", "known_error": "In our tests on 54 crystals with direct gaps over 1.2 eV, it missed the refractive index measured below the gap by 3% on average, while Abbe numbers were about a quarter too high, and absorption near the edge was often only half the measured."}, "notes": ["If p, d or f levels of Tl and I form a band edge, spin–orbit coupling mixes them, which can shrink the spread between polarisations.", "The onsets share the error of HSE06's gap. In our tests on ten halides of Tl or Pb, HSE06 without spin–orbit coupling missed the measured gap by 0.3 eV on average, either way.", "In our tests on five halides of Tl or Pb, HSE06's gap with the coupling was 0.4 to 1.0 eV narrower than the measured one.", "Coordinates of k are in the reciprocal axes of the conventional cell.", "The remaining notes are on the crystal's structure and ground state.", "Without spin–orbit coupling, the gap in r²SCAN+rVV10 of a halide of Tl or Pb is typically about 10% too narrow.", "With spin–orbit coupling a gap in r²SCAN+rVV10 is usually too narrow, so it needn't be nearer the real one than the gap without."], "caution": "Some of these results are doubtful; see the notes after them.", "structure": {"cell": {"a": 6.687, "b": 4.85, "c": 9.454, "beta": 108.09}, "sites": [["Tl", "2e", 0.2109, 0.25, 0.0595], ["Tl", "2e", 0.2252, 0.25, 0.4993], ["H", "2e", 0.9355, 0.25, 0.7079], ["Se", "2e", 0.7127, 0.25, 0.7028], ["I", "2e", 0.7289, 0.25, 0.2008]], "relaxed_in": "r²SCAN+rVV10", "starting_structure": "a calculated one from the Alexandria database"}, "values": {"refractive_index_at_long_wavelengths": 2.66, "electronic_permittivity": 7.09, "refractive_index_at_589_nm": 3.08, "refractive_index_at_589_nm_by_polarisation": {"at 7° from a": 2.84, "nearly perpendicular to the ab plane": 3.09, "along b": 3.3}, "birefringence_at_long_wavelengths": 0.202, "birefringence_at_589_nm": 0.458, "abbe_number": null, "onset_of_direct_absorption_at_1_per_μm_eV": 2.17, "onset_above_band_gap_eV": 0.05, "onset_of_direct_absorption_at_10_per_μm_eV": 2.76, "direct_absorption_at_589_nm_per_μm": 0, "efficiency_of_an_ideal_solar_cell_0.5_μm_thick_by_direct_absorption_percent": 18.8}, "ground_state": {"method": "r²SCAN+rVV10", "program": "dft", "energy_above_hull_meV_per_atom": 14, "magnetic_order": "none"}, "notes_on_the_results": {"notes": ["Every transition is moved up by 0.25 eV, which makes the least direct gap 2.12 eV, as in HSE06. That is also its band gap.", "The transition across r²SCAN+rVV10's least direct gap, at a point near k = (0.47, 0.39, 0.01), is allowed: its Kane energy 2|p|²/m is 1.99 eV, as a mean over polarisations.", "Some polarisation reaches 1 per μm at 2.12 eV, and at 2.41 eV all of them do, a spread of 0.29 eV. The first polarisation lies along b and the last at 19° from a, 90° apart.", "Up to 9 eV, the mean ε₂, smoothed by 0.1 eV, has a peak of 13 at 4.4 eV.", "The mean index rises by 0.3572 from 656 to 486 nm, for an Abbe number of 5.8, which doesn't count, since the crystal absorbs at or near those wavelengths.", "Sunlight (AM1.5G) offers 12.1 mA/cm² above the band gap of 2.12 eV, of which a film 500 nm thick on a mirror, with no reflection at its front, absorbs 11.2. With only the radiative loss of a perfect absorber with that gap, a film's efficiency would be 18.8%.", "Spin–orbit coupling, which is left out, narrows the least direct gap by 0.24 eV, and may move the onsets by as much. The absorption at 589 nm could then be much stronger."]}, "run_times": {"this_property": ["HSE06 single point with band energies (10 atoms, 36 k-points, bands at 7 k-points): 29 s on 16 vCPUs (Intel Xeon).", "r²SCAN+rVV10 single point with independent-particle optics (10 atoms, 60 k-points, 30-point k-mesh for the optics, 112 bands, k·p interpolation between the k-points): 33 s on 4 vCPUs (AMD EPYC).", "r²SCAN+rVV10 single point with independent-particle optics (10 atoms, 60 k-points, 1 k-point for the optics, 20 empty bands): 47 s on 4 vCPUs (Intel Xeon).", "Together these used 13 vCPU-minutes."]}}